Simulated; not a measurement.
{"formula": "Ti6PtZn", "space_group": "Pm-3", "property": "orbital make-up of the electronic states", "method": {"name": "r²SCAN, with Löwdin's projections of the states", "program": "our DFT code", "known_error": "In our tests on 61 crystals, our DFT code and VASP agreed within 0.05 eV on a centre and 1 point on a share nine times in ten, but another choice of orbitals often changes a share by 10 to 60% of itself, and typically moves a centre by 0.1 eV, or by 0.3 for an early metal's d and 0.7 for a metal's p."}, "notes": ["Our DFT code projects the states on free atoms' orbitals, made orthogonal by Löwdin's method, and our own script averages over energy, so counts and shares are approximate.", "A shell's centre is the mean energy of the middle 80% of its filled states, over all its element's atoms, and its marks are the means around their 10% and 90% points. Its count includes its share of the bonds, so a formally empty shell has one too.", "In our tests against measurement (in arXiv:1505.05245 and arXiv:2007.11150), r²SCAN put the d states of Zn and Cd 1.6 to 3.2 eV too high.", "Energies are from the Fermi level, and states are counted down to −12 eV, or −17 for Ti 3d and Zn 3d. A shell may have gaps between its marks, so its centre is a mean and needn't be a level. Weight in a distant band can pull a mark far out, and the centre too.", "Densities of states are of both spins, and are converged to about 5%, except beside narrow peaks and in dips. Those at the Fermi level are averaged over about 0.1 eV, so beside a steep edge they take in its tail.", "The rest of the states lies in shells that aren't named, such as most elements' outer s, or in no orbital, as between the atoms. Most metals' empty p shells aren't projected on, so their neighbours' counts and shares take in part of that weight.", "These states are calculated without spin–orbit coupling, which would split Pt 5d."], "caution": "The crystal's structure or ground state is in some doubt; see the notes after the results.", "values": {"filled_shells": {"Ti 3d": {"electrons_per_atom": 3.0, "centre_eV": -1.29, "lower_mark_eV": -3.9, "upper_mark_eV": -0.3}, "Pt 5d": {"electrons_per_atom": 8.8, "centre_eV": -4.15, "lower_mark_eV": -4.5, "upper_mark_eV": -2.8}, "Zn 3d": {"electrons_per_atom": 9.9, "centre_eV": -7.17, "lower_mark_eV": -7.2, "upper_mark_eV": -7.1}}, "states_at_the_fermi_level_per_eV_per_atom": 1.04, "mean_states_per_eV_per_atom_in_ranges_from_the_fermi_level": {"−1.5 to 0 eV": 1.29, "−0.3 to 0 eV": 0.86, "0 to 0.3 eV": 1.14, "0 to 1.5 eV": 1.1}, "shares_at_the_fermi_level_percent": {"Ti 3d": 87, "Pt 5d": 3, "the rest": 10}, "states_at_the_fermi_level_per_eV_per_atom_of_its_element": {"Ti 3d": 1.2, "Pt 5d": 0.24, "Zn 3d": 0.036}}, "structure": {"cell": {"a": 5.038}, "sites": [["Ti", "6f", 0.2507, 0, 0.5], ["Pt", "1a", 0, 0, 0], ["Zn", "1b", 0.5, 0.5, 0.5]], "relaxed_in": "r²SCAN", "starting_structure": "a calculated one from the Open Quantum Materials Database"}, "ground_state": {"method": "r²SCAN", "program": "our DFT code", "energy_above_hull_meV_per_atom": 14, "magnetic_order": "antiferromagnetic"}, "notes_on_the_results": {"notes": ["Within 1.5 eV of the Fermi level the density of states, per eV and atom and averaged over about 0.1 eV, is highest (2.04) at −0.80 eV. It stays above half of that from −1.48 to −0.38 eV. Within 1.5 eV of the Fermi level it is lowest (0.52) at the upper end of that range.", "The remaining notes are on the crystal's structure and ground state.", "DFT often gives a metal weak moments that the real one lacks, so this one's may not be real.", "In its magnetic order, a distortion strains the crystal by up to 0.2% and shifts atoms by up to 0.01 Å, which is averaged out in the structure that is given."]}, "run_times": {"this_property": ["Our DFT code, r²SCAN single point with density of states (16 atoms, 6×6×6 k-mesh, 12×12×12 k-mesh for the density of states, spin-polarised): 81 s on 16 vCPUs (AMD EPYC)."]}}